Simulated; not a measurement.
{"material": "amorphous SiO₂/largely crystalline HfO₂ with an oxide layer of 75% Sn and 25% Sc", "family": "dipole layers between amorphous silica and largely crystalline hafnia", "design": {"dopant": "Sc", "codopant": "Sn", "share": 75}, "added_cations_1e14_per_cm2": {"Sc": 1.81, "Sn": 5.44}, "method": "Learned potentials made this structure. NEP89 quenched the two films, and PET-MAD relaxed them, and then, with every mass set to 25 u, melted the middle of the stack at 5000 K, held it at 3200 K for 4.5 ps, cooled it to 1400 K in 9 ps and then to 100 K, and relaxed it. r²SCAN at 500 eV (PAW, Γ point, dipole correction) then relaxed it for up to 12 steps, towards 0.12 eV/Å. Atoms tagged 0 stayed where the potentials put them, and those tagged 2 moved as one body. The undoped stacks' and crystalline oxides' values were calculated beforehand in the DFT code, with the same PAW files. A threshold shift is the vacuum step of a blank, which is the same stack with a layer of HfO₂, less this stack's.", "check_against_measurements": "This method missed its check: for six elements, differences between mean shifts were 0.32 V off, where 0.25 was allowed and predicting no change gives 0.44. That supports a large change's direction, and not its size. The other quantities are unchecked. Measured with Sc alone, in other stacks: −0.05 V for a whole film of its oxide, with fixed charge taken out (Adachi et al., ECS Transactions 11(4), 157, 2007). No measured shift was compared for Sn.", "limits": "There is no silicon channel, gate metal or fixed charge, and the layer was put at the interface by hand. The potentials have no explicit long-range electrostatics. PET-MAD's energies favour large dipoles more than r²SCAN's do, so it probably exaggerates differences between layers. The slab's free faces can set its gap. The melt's height is fixed by an assumed volume for each oxide, which the added thickness mostly repeats.", "note": "This is one small glass. Its step scatters from glass to glass by 0.6 to 1.2 V, depending on the layer, so only the mean of many is a prediction. A state's shares are as the DFT code divides it among the atoms, and another division would give other shares.", "zero_of_the_shifts": "The blank only adds HfO₂ to HfO₂, which should shift nothing, yet its vacuum step lies 0.26 ± 0.05 V from that of the stack with no layer, for an unknown cause. So the zero of these shifts is unsure by about that much, and those from the blank were mostly more negative than the measured ones. This layer's mean shift is negative from the blank and positive from the stack with no layer, so the calculation doesn't show which way it moves a threshold.", "threshold_shift_of_all_cells_V": {"mean": -0.063, "standard_error": 0.071, "cells": 120, "mean_from_the_stack_with_no_layer": 0.221}, "r2SCAN": {"vacuum_step_hafnia_less_silica_eV": -1.251, "slab_gap_eV": 3.186, "highest_filled_state_shares": {"O": 0.94, "Si": 0.0, "Hf": 0.05, "Sn": 0.0, "Sc": 0.01}, "lowest_empty_state_shares": {"O": 0.59, "Si": 0.05, "Hf": 0.04, "Sn": 0.31, "Sc": 0.01}, "threshold_shift_V": -0.603, "largest_force_left_eV_per_angstrom": 0.083, "dopants": {"Sc": {"effective_coordination_number": 4.84, "oxygen_bond_angstrom": 2.106, "share_of_its_oxygens_on_Si": 0.45, "share_of_its_oxygens_on_Hf": 0.45}, "Sn": {"effective_coordination_number": 4.78, "oxygen_bond_angstrom": 2.023, "share_of_its_oxygens_on_Si": 0.64, "share_of_its_oxygens_on_Hf": 0.24}}, "Si_O_Si_bridges": 38, "oxygens_on_one_Si": 20, "O_O_bonds": 0}, "structure_from_the_learned_potentials": {"cell_angstrom": [10.5, 10.5, 29.0], "elements": "O O O O O O O O O O Si O O Si O Si O Si Si Si O O Si O Si Si O O O O O O O O O Si Si Si Si O O O O Si Si Si Si O O O O O O Si O Si Si Si O Si Si O O O Si O O O O O O O Hf O O Hf O O O Hf Hf O Hf O Hf Hf Hf Hf O Hf O O Hf O O O Hf Hf Hf O O O O O O O O O O O O Hf Hf O Hf Hf O O O Hf O O Hf O O O O O Hf O O O O O O Hf O O Hf O O O O Hf O O Sn O Sn O Sn O O O O Sn O Sc O O Sn O Sn O Sc O O", "tags": "00000010100110011001011100111000000101111111001101010010101110101011111111121122221111221121212211222221111222121122121111112121212212212211222211111111111111111111111", "positions_angstrom": [[5.554, 1.892, 6.148], [6.562, 4.452, 5.639], [10.26, 9.547, 7.585], [0.335, 1.472, 8.704], [4.855, 10.169, 7.512], [3.696, 0.195, 5.171], [8.718, 4.517, 12.033], [0.95, 10.071, 5.258], [3.644, 3.16, 11.494], [6.982, 8.707, 7.613], [5.445, 3.518, 6.442], [2.773, 4.352, 15.006], [1.714, 9.234, 12.664], [2.313, 3.588, 6.075], [0.058, 5.784, 7.85], [3.449, 7.349, 9.55], [0.583, 5.524, 15.716], [0.138, 5.9, 6.236], [1.889, 1.726, 8.307], [4.699, 9.51, 11.03], [4.656, 7.613, 8.417], [3.714, 6.151, 10.573], [7.706, 3.139, 15.289], [8.044, 3.715, 9.48], [2.177, 0.62, 5.632], [10.296, 10.442, 8.914], [9.495, 7.232, 13.313], [4.718, 2.114, 13.972], [8.955, 2.124, 11.416], [8.821, 9.131, 5.554], [3.919, 3.954, 5.984], [5.776, 3.847, 8.032], [0.394, 7.495, 5.886], [2.238, 0.575, 7.24], [6.264, 9.827, 5.372], [5.635, 8.744, 13.881], [7.304, 8.705, 6.0], [3.162, 1.704, 11.08], [0.613, 6.25, 9.325], [2.736, 0.126, 15.083], [8.84, 0.083, 9.637], [6.277, 5.424, 10.132], [3.414, 8.792, 10.371], [1.573, 5.25, 14.436], [7.601, 5.665, 6.082], [6.919, 4.729, 8.836], [8.707, 0.477, 11.2], [5.119, 8.692, 12.339], [7.612, 5.646, 7.704], [8.032, 2.342, 16.606], [9.173, 5.46, 5.635], [0.827, 5.045, 10.426], [2.057, 3.175, 7.623], [10.387, 9.056, 6.042], [0.85, 9.851, 10.038], [5.102, 0.3, 6.028], [8.496, 7.636, 14.532], [5.566, 8.991, 8.378], [0.638, 4.535, 13.259], [0.989, 10.213, 11.63], [8.002, 3.445, 11.065], [7.103, 7.134, 5.545], [5.008, 5.182, 13.196], [1.957, 2.213, 5.209], [9.525, 5.218, 15.967], [1.336, 4.87, 5.725], [5.832, 9.513, 9.88], [9.223, 4.718, 17.44], [4.403, 0.601, 11.493], [1.982, 7.086, 8.923], [2.968, 1.586, 9.491], [6.46, 3.046, 11.55], [4.636, 3.02, 18.489], [1.777, 1.181, 11.763], [7.724, 2.216, 13.93], [1.318, 7.263, 22.296], [5.473, 10.243, 17.026], [8.36, 7.166, 20.237], [8.317, 5.897, 23.772], [10.068, 4.598, 23.401], [4.82, 2.014, 22.299], [4.82, 5.894, 23.768], [9.871, 5.841, 19.597], [8.355, 1.689, 20.222], [1.36, 2.775, 18.46], [0.821, 0.407, 15.917], [6.566, 9.847, 23.398], [6.57, 4.601, 23.399], [1.332, 2.118, 16.594], [10.044, 0.308, 19.631], [6.566, 8.374, 22.006], [2.827, 4.168, 18.747], [1.317, 2.012, 22.3], [9.999, 7.29, 18.095], [1.316, 8.703, 23.821], [8.316, 0.645, 23.776], [6.529, 0.608, 19.712], [2.448, 8.506, 14.37], [10.066, 9.848, 23.399], [3.069, 3.124, 22.015], [10.068, 3.124, 22.013], [8.315, 8.704, 23.818], [4.821, 3.454, 23.825], [2.044, 6.649, 13.823], [4.569, 2.708, 16.45], [5.197, 4.894, 19.003], [10.005, 1.785, 18.329], [4.814, 0.645, 23.771], [10.068, 8.374, 22.009], [3.068, 8.375, 22.009], [9.113, 3.985, 14.928], [8.317, 7.262, 22.294], [3.246, 5.935, 19.572], [1.321, 1.595, 20.158], [4.817, 7.262, 22.294], [3.069, 4.598, 23.401], [1.224, 9.551, 19.825], [1.318, 5.893, 23.769], [10.457, 1.25, 14.397], [6.636, 6.23, 19.631], [4.958, 9.795, 19.684], [3.132, 1.641, 18.358], [1.386, 8.316, 18.124], [1.336, 6.773, 19.94], [8.319, 3.455, 23.826], [1.328, 8.653, 15.974], [10.065, 5.845, 21.813], [10.377, 9.874, 17.656], [8.318, 2.011, 22.301], [4.759, 1.814, 20.228], [1.317, 3.452, 23.829], [3.06, 0.596, 21.814], [0.152, 4.071, 19.418], [3.068, 5.847, 21.815], [10.063, 0.596, 21.816], [3.047, 0.219, 19.723], [4.817, 8.702, 23.822], [6.565, 0.596, 21.815], [8.457, 3.053, 18.476], [4.828, 7.129, 20.176], [1.315, 0.644, 23.773], [6.569, 5.846, 21.811], [6.57, 3.125, 22.012], [3.066, 9.85, 23.399], [5.804, 10.368, 14.205], [7.996, 4.717, 19.608], [4.664, 3.988, 14.725], [8.788, 8.902, 15.56], [4.836, 4.743, 11.325], [4.409, 8.274, 14.824], [6.191, 1.42, 12.841], [6.53, 2.264, 18.563], [6.974, 7.878, 14.003], [6.517, 4.21, 15.377], [7.272, 0.149, 11.819], [8.538, 8.579, 17.541], [8.511, 6.42, 15.624], [4.77, 8.646, 18.013], [2.953, 9.612, 17.995], [6.752, 7.603, 18.032], [10.179, 5.92, 11.9], [9.925, 10.389, 12.073], [4.502, 0.799, 15.686], [8.143, 9.919, 19.037], [9.885, 2.75, 13.391], [10.062, 7.135, 10.273], [3.142, 7.114, 17.991]]}, "structure_after_r2SCAN": {"cell_angstrom": [10.5, 10.5, 29.0], "elements": "O O O O O O O O O O Si O O Si O Si O Si Si Si O O Si O Si Si O O O O O O O O O Si Si Si Si O O O O Si Si Si Si O O O O O O Si O Si Si Si O Si Si O O O Si O O O O O O O Hf O O Hf O O O Hf Hf O Hf O Hf Hf Hf Hf O Hf O O Hf O O O Hf Hf Hf O O O O O O O O O O O O Hf Hf O Hf Hf O O O Hf O O Hf O O O O O Hf O O O O O O Hf O O Hf O O O O Hf O O Sn O Sn O Sn O O O O Sn O Sc O O Sn O Sn O Sc O O", "tags": "00000010100110011001011100111000000101111111001101010010101110101011111111121122221111221121212211222221111222121122121111112121212212212211222211111111111111111111111", "positions_angstrom": [[5.554, 1.892, 6.148], [6.562, 4.452, 5.639], [10.26, 9.547, 7.585], [0.335, 1.472, 8.704], [4.855, 10.169, 7.512], [3.696, 0.195, 5.171], [8.744, 4.548, 11.972], [0.95, 10.071, 5.258], [3.626, 3.2, 11.451], [6.982, 8.707, 7.613], [5.445, 3.518, 6.442], [2.781, 4.417, 14.904], [1.74, 9.303, 12.648], [2.313, 3.588, 6.075], [0.058, 5.784, 7.85], [3.43, 7.385, 9.522], [0.617, 5.666, 15.616], [0.138, 5.9, 6.236], [1.889, 1.726, 8.307], [4.672, 9.545, 11.021], [4.656, 7.613, 8.417], [3.676, 6.173, 10.531], [7.723, 3.282, 15.176], [8.055, 3.725, 9.449], [2.177, 0.62, 5.632], [10.296, 10.442, 8.914], [9.51, 7.326, 13.218], [4.747, 2.205, 13.907], [8.964, 2.142, 11.378], [8.821, 9.131, 5.554], [3.919, 3.954, 5.984], [5.776, 3.847, 8.032], [0.394, 7.495, 5.886], [2.238, 0.575, 7.24], [6.264, 9.827, 5.372], [5.652, 8.837, 13.883], [7.304, 8.705, 6.0], [3.161, 1.733, 11.055], [0.617, 6.305, 9.291], [2.789, 0.249, 15.017], [8.838, 0.088, 9.625], [6.283, 5.444, 10.12], [3.4, 8.821, 10.352], [1.614, 5.363, 14.35], [7.601, 5.665, 6.082], [6.919, 4.729, 8.836], [8.712, 0.492, 11.184], [5.023, 8.772, 12.382], [7.612, 5.646, 7.704], [8.016, 2.48, 16.496], [9.173, 5.46, 5.635], [0.848, 5.125, 10.411], [2.057, 3.175, 7.623], [10.387, 9.056, 6.042], [0.855, 9.858, 10.032], [5.102, 0.3, 6.028], [8.509, 7.742, 14.428], [5.566, 8.991, 8.378], [0.662, 4.659, 13.185], [0.987, 10.255, 11.615], [8.011, 3.462, 11.031], [7.103, 7.134, 5.545], [4.996, 5.265, 13.112], [1.957, 2.213, 5.209], [9.563, 5.344, 15.855], [1.336, 4.87, 5.725], [5.824, 9.502, 9.89], [9.29, 4.834, 17.327], [4.404, 0.645, 11.466], [1.97, 7.148, 8.876], [2.983, 1.586, 9.47], [6.467, 3.078, 11.499], [4.6, 3.213, 18.373], [1.765, 1.228, 11.726], [7.743, 2.336, 13.841], [1.281, 7.458, 22.139], [5.526, 10.468, 17.024], [8.33, 7.36, 20.083], [8.281, 6.092, 23.615], [10.032, 4.793, 23.244], [4.784, 2.209, 22.142], [4.784, 6.089, 23.611], [9.85, 6.02, 19.46], [8.314, 1.865, 20.07], [1.329, 2.986, 18.314], [0.853, 0.569, 15.796], [6.53, 10.041, 23.241], [6.534, 4.796, 23.242], [1.279, 2.304, 16.445], [10.022, 0.508, 19.494], [6.53, 8.569, 21.849], [2.806, 4.37, 18.565], [1.28, 2.207, 22.144], [9.971, 7.472, 17.95], [1.28, 8.898, 23.664], [8.279, 0.84, 23.619], [6.483, 0.785, 19.539], [2.52, 8.602, 14.337], [10.029, 10.043, 23.242], [3.032, 3.318, 21.858], [10.032, 3.319, 21.856], [8.278, 8.898, 23.661], [4.785, 3.649, 23.669], [2.147, 6.75, 13.763], [4.586, 2.857, 16.351], [5.154, 5.086, 18.896], [9.989, 1.984, 18.205], [4.778, 0.84, 23.614], [10.032, 8.568, 21.852], [3.031, 8.57, 21.852], [9.142, 4.106, 14.829], [8.281, 7.457, 22.137], [3.23, 6.115, 19.424], [1.294, 1.792, 20.006], [4.78, 7.457, 22.138], [3.032, 4.793, 23.244], [1.192, 9.747, 19.679], [1.282, 6.088, 23.612], [10.48, 1.356, 14.262], [6.611, 6.421, 19.486], [4.907, 9.983, 19.579], [3.088, 1.832, 18.204], [1.375, 8.478, 18.006], [1.319, 6.983, 19.778], [8.282, 3.65, 23.669], [1.337, 8.758, 15.866], [10.029, 6.04, 21.657], [10.361, 10.061, 17.503], [8.282, 2.206, 22.144], [4.712, 2.002, 20.074], [1.281, 3.647, 23.672], [3.024, 0.791, 21.658], [0.171, 4.271, 19.344], [3.031, 6.042, 21.658], [10.027, 0.791, 21.659], [3.012, 0.416, 19.578], [4.781, 8.897, 23.665], [6.528, 0.791, 21.658], [8.42, 3.219, 18.352], [4.802, 7.341, 20.002], [1.278, 0.838, 23.616], [6.533, 6.041, 21.654], [6.534, 3.32, 21.855], [3.03, 10.044, 23.242], [5.851, 10.458, 14.194], [7.976, 4.919, 19.437], [4.682, 4.091, 14.647], [8.774, 9.031, 15.428], [4.812, 4.778, 11.265], [4.472, 8.393, 14.901], [6.218, 1.48, 12.801], [6.494, 2.473, 18.444], [6.988, 7.962, 13.891], [6.542, 4.362, 15.259], [7.273, 0.181, 11.798], [8.524, 8.769, 17.405], [8.535, 6.533, 15.52], [4.741, 8.803, 17.917], [2.935, 9.794, 17.851], [6.742, 7.789, 17.879], [10.164, 5.996, 11.838], [9.921, 10.392, 12.052], [4.541, 0.933, 15.636], [8.12, 10.112, 18.886], [9.918, 2.876, 13.292], [10.037, 7.184, 10.203], [3.133, 7.292, 17.848]]}, "run_times": ["melt and quench of 2 cells with the learned potential PET-MAD, 64 runs (167 atoms): 2,119 to 5,516 s each on 4 vCPUs (AMD EPYC, Intel Xeon).", "r²SCAN relaxation, 127 runs (167 atoms): 116 to 1,240 s each on 16 vCPUs (AMD EPYC, Intel Xeon).", "HSE06 single point, 4 runs (167 atoms): 439 to 842 s each on 16 vCPUs (AMD EPYC, Intel Xeon)."]}